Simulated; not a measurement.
{"formula": "NaBeInBr4", "space_group": "P2_1/m", "property": "orbital make-up of the electronic states", "method": {"name": "r²SCAN+rVV10, with Löwdin's projections of the states", "program": "our DFT code", "known_error": "In our tests on 61 crystals, our DFT code and VASP agreed within 0.05 eV on a centre and 1 point on a share nine times in ten, but another choice of orbitals often changes a share by 10 to 60% of itself, and typically moves a centre by 0.1 eV, or by 0.3 for an early metal's d and 0.7 for a metal's p."}, "notes": ["Our DFT code projects the states on free atoms' orbitals, made orthogonal by Löwdin's method, and our own script averages over energy, so counts and shares are approximate.", "A shell's centre is the mean energy of the middle 80% of its filled states, over all its element's atoms, and its marks are the means around their 10% and 90% points. Its count includes its share of the bonds, so a formally empty shell has one too.", "Energies are from the valence-band top, and states are counted down to −17 eV. A shell may have gaps between its marks, so its centre is a mean and needn't be a level. Weight in a distant band can pull a mark far out, and the centre too.", "The shares of the highest filled and the lowest empty state are means over any states that are degenerate with them. Those within 0.3 eV can differ, since a flatter band nearby can outweigh that state.", "The rest of the states lies in shells that aren't named, such as most elements' outer s, or in no orbital, as between the atoms. Most metals' empty p shells aren't projected on, so their neighbours' counts and shares take in part of that weight.", "These states are calculated without spin–orbit coupling, which would split Br 4p and In 5p.", "The remaining notes are on the crystal's structure and ground state.", "The gap of a halide in r²SCAN+rVV10 is typically 25 to 35% too narrow, by our tests."], "values": {"filled_shells": {"In 5s": {"electrons_per_atom": 1.9, "centre_eV": -2.1, "lower_mark_eV": -4.5, "upper_mark_eV": -0.3}, "In 5p": {"electrons_per_atom": 0.7, "centre_eV": null, "lower_mark_eV": null, "upper_mark_eV": -1.6}, "Br 4p": {"electrons_per_atom": 5.4, "centre_eV": -2.24, "lower_mark_eV": -4.1, "upper_mark_eV": -1.1}}, "shares_within_0.3_eV_of_the_valence_band_top_percent": {"Br 4p": 53, "In 5s": 43, "In 5p": 1, "the rest": 3}, "shares_within_0.3_eV_of_the_conduction_band_bottom_percent": {"In 5p": 72, "Br 4p": 5, "the rest": 23}, "shares_of_the_highest_filled_state_percent": {"Br 4p": 55, "In 5s": 42, "the rest": 3}, "shares_of_the_lowest_empty_state_percent": {"In 5p": 72, "Br 4p": 3, "the rest": 26}}, "structure": {"cell": {"a": 6.68, "b": 7.064, "c": 8.71, "beta": 108.71}, "sites": [["Na", "2e", 0.2316, 0.25, 0.0559], ["Be", "2e", 0.7901, 0.25, 0.1884], ["In", "2e", 0.259, 0.25, 0.5736], ["Br", "2e", 0.5902, 0.25, 0.9356], ["Br", "2e", 0.607, 0.25, 0.356], ["Br", "4f", -0.001, 0.5033, 0.7665]], "relaxed_in": "r²SCAN+rVV10", "starting_structure": "a calculated one from the Alexandria database"}, "ground_state": {"method": "r²SCAN+rVV10", "program": "our DFT code", "energy_above_hull_meV_per_atom": 11, "magnetic_order": "none"}, "notes_on_the_results": {"notes": ["Part of In 5p lies far down, among the s bands, which pull its lower mark down to −14.6 eV, and can pull its centre too, which comes out at −4.30 eV, so neither is given as a value."]}, "run_times": {"this_property": ["Our DFT code, r²SCAN+rVV10 single point with density of states (14 atoms, 48 k-points, 504-point k-mesh for the density of states): 59 s on 16 vCPUs (Intel Xeon)."]}}